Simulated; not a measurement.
{"formula": "RuIrF6", "space_group": "R-3", "property": "orbital make-up of the electronic states", "method": {"name": "r²SCAN, with Löwdin's projections of the states", "program": "our DFT code", "known_error": "In our tests on 61 crystals, our DFT code and VASP agreed within 0.05 eV on a centre and 1 point on a share nine times in ten, but another choice of orbitals often changes a share by 10 to 60% of itself, and typically moves a centre by 0.1 eV, or by 0.3 for an early metal's d and 0.7 for a metal's p."}, "notes": ["Our DFT code projects the states on free atoms' orbitals, made orthogonal by Löwdin's method, and our own script averages over energy, so counts and shares are approximate.", "A shell's centre is the mean energy of the middle 80% of its filled states, over all its element's atoms, and its marks are the means around their 10% and 90% points. Its count includes its share of the bonds, so a formally empty shell has one too.", "What a shell has below the lowest energy that is counted, as in the 2s bands of N, O and F, is left out, so its count can be short.", "Energies are from the valence-band top, and states are counted down to −12 eV. A shell may have gaps between its marks, so its centre is a mean and needn't be a level. Weight in a distant band can pull a mark far out, and the centre too.", "The shares of the highest filled and the lowest empty state are means over any states that are degenerate with them. Those within 0.3 eV can differ, since a flatter band nearby can outweigh that state.", "The rest of the states lies in shells that aren't named, such as most elements' outer s, or in no orbital, as between the atoms. Most metals' empty p shells aren't projected on, so their neighbours' counts and shares take in part of that weight.", "These states are calculated without spin–orbit coupling, which would split Ir 5d.", "The remaining notes are on the crystal's structure and ground state.", "The magnetic orders were compared without spin–orbit coupling, which is strong on Ru, and can change which is lowest.", "r²SCAN can choose the wrong magnetic order, or give one to a crystal that really has none."], "caution": "The crystal's structure or ground state is in some doubt; see the notes after the results.", "values": {"filled_shells": {"Ru 4d": {"electrons_per_atom": 6.0, "centre_eV": -2.25, "lower_mark_eV": -7.6, "upper_mark_eV": -0.2}, "Ir 5d": {"electrons_per_atom": 6.9, "centre_eV": -2.33, "lower_mark_eV": -7.7, "upper_mark_eV": -0.4}, "F 2p": {"electrons_per_atom": 5.5, "centre_eV": -5.94, "lower_mark_eV": -7.9, "upper_mark_eV": -3.9}}, "shares_within_0.3_eV_of_the_valence_band_top_percent": {"Ru 4d": 62, "F 2p": 19, "Ir 5d": 18, "the rest": 2}, "shares_within_0.3_eV_of_the_conduction_band_bottom_percent": {"Ru 4d": 77, "F 2p": 16, "Ir 5d": 5, "the rest": 1}, "shares_of_the_highest_filled_state_percent": {"Ru 4d": 56, "Ir 5d": 21, "F 2p": 21, "the rest": 2}, "shares_of_the_lowest_empty_state_percent": {"Ru 4d": 85, "F 2p": 13, "the rest": 1}, "other_spins_edge_below_the_valence_band_top_eV": 0.25, "other_spins_edge_above_the_conduction_band_bottom_eV": 0.94, "top_and_bottom_have_opposite_spins": false}, "structure": {"cell": {"a": 4.968, "c": 13.674}, "sites": [["Ru", "3a", 0, 0, 0], ["Ir", "3b", 0, 0, 0.5], ["F", "18f", 0.0036, 0.3388, 0.7511]], "relaxed_in": "r²SCAN", "starting_structure": "a calculated one from the Alexandria database"}, "ground_state": {"method": "r²SCAN", "program": "our DFT code", "energy_above_hull_meV_per_atom": 20, "magnetic_order": "ferromagnetic", "kind_of_order_is_decided_in_this_method": false}, "notes_on_the_results": {"notes": ["The remaining notes are on the crystal's structure and ground state.", "The magnetic order is undecided, since the lowest states are too close to rank with confidence.", "Without a U, the gap in r²SCAN of a compound with moments on an open d shell can be several times too narrow."]}, "run_times": {"this_property": ["Our DFT code, r²SCAN single point with density of states (8 atoms, 7×7×7 k-mesh, 14×14×14 k-mesh for the density of states, spin-polarised): 27 s on 16 vCPUs (AMD EPYC)."]}}